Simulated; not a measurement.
{"formula": "Mg2B2O5", "space_group": "P-1", "property": "point defect", "of": {"defect": "Cl on O's site", "site": ["O", "2i", 0.2708, 0.7249, 0.5053]}, "method": {"name": "DD-RSH-CAM supercell at one k-point, with the atoms held where r²SCAN left them after a search in PBEsol, and corrected for its size", "program": "VASP 6.6.1, with our DFT code for the band gap and the permittivities, and pydefect 0.10.1 for the correction", "known_error": "Seventeen donors' levels were 0.19 eV from measured ones on average, but the six deeper than 0.1 eV were 0.4 off and the worst 1.7."}, "notes": ["Only the nearest neighbours are listed, so longer bonds may be left out.", "In our tests on nine oxides of Zn, Cd or main-group metals, DD-RSH-CAM's gap was always wider than the measured one, by 0.7 eV on average. So this gap may be too wide, and levels may lie nearer one edge or both than is given.", "The remaining notes are on the crystal's structure and ground state.", "The gap in r²SCAN is typically 20 to 30% too narrow, by our tests."], "caution": "Some of these results are doubtful; see the notes after them.", "structure": {"cell": {"a": 3.111, "b": 6.162, "c": 9.202, "alpha": 104.43, "beta": 90.26, "gamma": 92.08}, "sites": [["Mg", "2i", 0.2313, 0.2098, 0.3543], ["Mg", "2i", 0.2657, 0.6271, 0.8973], ["B", "2i", 0.1644, 0.1205, 0.8308], ["B", "2i", 0.1995, 0.6817, 0.3569], ["O", "2i", 0.0632, 0.8618, 0.3001], ["O", "2i", 0.2357, 0.3042, 0.9466], ["O", "2i", 0.2416, 0.4775, 0.2583], ["O", "2i", 0.2708, 0.7249, 0.5053], ["O", "2i", 0.2771, 0.9069, 0.8197]], "relaxed_in": "r²SCAN", "starting_structure": "a measured one from the Crystallography Open Database"}, "values": {"host_band_gap_eV": 9.71, "stable_charges": [1, -1], "transition_levels": [{"charges": "+1/-1", "above_valence_band_eV": 6.58, "below_conduction_band_eV": 3.13}]}, "ground_state": {"method": "r²SCAN", "program": "our DFT code", "energy_above_hull_meV_per_atom": 0, "magnetic_order": "none"}, "notes_on_the_results": {"notes": ["Charges from +1 to −1 were calculated, in a supercell of 108 atoms whose images lie 10.3 Å apart. There, at one mean-value k-point, away from Γ, VASP relaxed twelve defect structures with PBEsol, and then, with r²SCAN, the best at each charge that the defect held. A relaxation stops, often at its first step in the second functional, once it is predicted to gain under 4 meV more in the first or 8 meV in the second, and that gain is counted. One that runs out of steps may have up to 50 meV left. The size correction (after Kumagai and Oba) uses a static permittivity of 6.2 to 7.3 by axis. Of three sites it is on the one that is lowest at a charge of +1, by 0.60 and 0.79 eV in PBEsol. Its other charges were started only there, and on another site its levels may differ. Of the five sites that O has, only three were calculated.", "VASP then ran DD-RSH-CAM on three of the defect's structures and on the perfect cell, with the atoms held. Those are the states that were stable in r²SCAN or might become so, and the hybrid hasn't tested any other charge. The valence-band top is the perfect cell's highest level, moved by r²SCAN's step from its k-point to the true top, and the gap of 9.7 eV is DD-RSH-CAM's by our DFT code. DD-RSH-CAM's share of exact exchange falls from 100% at short range to 37% at long range, which is the inverse of the crystal's electronic permittivity, and is half way between at 0.3 Å.", "As the Fermi level rises through the gap, the defect's charge goes from +1 to −1. (+1/−1) lies 6.58 eV above the valence-band top and 3.13 eV below the conduction-band bottom. It takes more than one electron at once (negative U), and there the charge 0 lies 0.45 eV higher.", "Counting from the valence-band top, the study from r²SCAN's energies, in HSE06's gap of 7.2 eV, has (+1/−1) at 4.69 eV. That puts (+1/−1) 2.49 eV below HSE06's conduction-band bottom.", "At a charge of +1, it has 1 B at 1.79 Å and 2 Mg at 2.28 to 2.36 Å, where O had 1 B at 1.34 Å and 2 Mg at 1.98 to 2.02 Å. At a charge of −1, it has 1 B at 2.09 Å and 2 Mg at 2.25 to 2.34 Å, where O had 1 B at 1.34 Å and 2 Mg at 1.98 to 2.02 Å, and one B atom has moved 0.9 Å away from the defect's site.", "At a charge of −1, DD-RSH-CAM leaves a force of 0.8 eV/Å, net of any in the perfect cell, on an atom, so that state might gain up to some tenths of an eV by relaxing."]}, "run_times": {"this_property": ["Our DFT code, r²SCAN DFPT permittivity and Born charges with their ground state (18 atoms, 60 k-points, further k-points of its own for the field's response): 15 s on 16 vCPUs (AMD EPYC).", "Our DFT code, RPA@r²SCAN dielectric matrix at one q-point with its ground state (18 atoms, 4 k-points, 712 empty bands, 150 eV screening cutoff): 13 s on 16 vCPUs (AMD EPYC).", "Our DFT code, DD-RSH-CAM single point (18 atoms, 30 k-points): 37 s on 16 vCPUs (AMD EPYC).", "Our DFT code, DD-RSH-CAM's screened stand-in single point with band energies (18 atoms, 30 k-points, bands at 1 k-point): 58 s on 16 vCPUs (AMD EPYC).", "Our DFT code, r²SCAN single point (18 atoms, 60 k-points): 12 s on 4 vCPUs (AMD EPYC).", "Our DFT code, HSE06 single point with band energies (18 atoms, 30 k-points, bands at 1 k-point): 47 s on 16 vCPUs (AMD EPYC).", "Our DFT code, r²SCAN single point with band energies (18 atoms, 120 k-points, bands at 4 k-points): 9 s on 16 vCPUs (AMD EPYC).", "Our DFT code, r²SCAN DFPT Γ-point phonons, permittivity and Born charges with their ground state (18 atoms, 60 k-points, further k-points of its own for the field's response): 32 s on 16 vCPUs (AMD EPYC).", "pydefect, finite-size charge corrections, 13 runs: 2 to 4 s each on 4 vCPUs (AMD EPYC), summing to 37 s.", "Its runs, timed or not, include those on the perfect crystal, and the semilocal search for the defect's structures."]}}